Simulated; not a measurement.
{"guest": "Sb", "face": "CoSi₂(111)", "about": "Sb in place of Si, from the face inwards. That bears on whether it gathers at the face of a growing film of CoSi2, or is buried in it. The face was cut from the crystal with a = 5.35 Å, with Si outermost. ", "method": "Plane-wave PAW DFT in VASP 6.6.1, with its usual datasets at 450 eV. rev-vdW-DF2 made the structures, from the proposals of the learned potential PET-MAD. RPBE, BEEF-vdW and r²SCAN+rVV10 are single points on those, with all lengths scaled to each one's own lattice. The face is an ideal one, in a small cell with no other defect, and energies are electronic unless they say otherwise. The slab is Co16Si32, 10.7 Å thick with its lowest 12 atoms held, in a cell of 0.50 nm² by 24.3 Å. Its k-mesh is 3×3 for structures and 5×5 for energies, which are extrapolated from a Gaussian smearing of 0.2 eV, and have a dipole correction. The slab's runs have no spin, and each state was tested for a magnet from one start in rev-vdW-DF2. Against rev-vdW-DF2's, lengths are +0.7% in RPBE, +0.2% in BEEF-vdW, -0.7% in r²SCAN+rVV10. The guest is counted from SbH3 less 3/2 H2, in the gas, and the atom that it replaces from solid Si, which needn't be in equilibrium with this compound.", "search": "One Si atom was replaced in each of 4 of its planes. At each site, PET-MAD relaxed 32 starts up to 1.5 Å off the site, and DFT the lowest one or two that stayed within 2.4 Å of it and left the other atoms on theirs. Any structure in which whole planes of the film had slid was set aside, even if lower, since these values are for the unfaulted film. The guest may be lower between the atoms, on top of the face, or where a neighbour has filled the site, none of which is sought here, and nor is any barrier.", "known_errors": ["Our check against measurements, mostly quoted ones, had only lone atoms in pure metals, with no halogen and only two on a lattice site. It added the interstitials' zero-point energies. For the deepest H's energy against the enthalpy of solution in the bulk, in 14 cases (H), rev-vdW-DF2 was off by a mean 0.11 eV (24% of their mean size), and by 21% in the changes between them, which met our mark. The first figure is 42% in RPBE, 52% in BEEF-vdW and 23% in r²SCAN+rVV10. For the face's state against the deepest, beside the enthalpy of segregation, in 15 cases (C, S, Si and H), rev-vdW-DF2 was off by a mean 0.29 eV (23% of their mean size), and by 56% in the changes between them, which missed our mark. The first figure is 25% in RPBE, 25% in BEEF-vdW and 30% in r²SCAN+rVV10. Those on a lattice site were off by 0.70 eV (50%) and 0.75 eV (79%), against measurements that we had marked beforehand as weak.", "In random samples, the differences between a case's states and tops moved by a mean 0.01 eV (1% of their mean size) and at most 0.10 eV, in 174 cases, with two more k-points each way in rev-vdW-DF2. Lone atoms' formation energies then moved by a mean 0.01 eV (1% of their mean size) and at most 0.14 eV, in 171 cases. The Bader charges' grid wasn't tested.", "Our DFT code, a second code with its own datasets, differed on the energies between states and tops by a mean 0.02 eV (1% of their mean size) and at most 0.14 eV, in 122 cases, and in r²SCAN+rVV10 by a mean 0.02 eV (1% of their mean size) and at most 0.15 eV, in 122 cases. It didn't repeat the formation energies.", "On lattice sites, a larger slab moved those differences in rev-vdW-DF2 by a mean 0.11 eV (13% of their mean size) and at most 0.53 eV, in 18 cases, and the formation energies by a mean 0.09 eV (5% of their mean size) and at most 0.59 eV, in 20 cases.", "Between the atoms, a larger slab moved those differences in rev-vdW-DF2 by a mean 0.08 eV (4% of their mean size) and at most 0.37 eV, in 9 cases, and the formation energies by a mean 0.05 eV (4% of their mean size) and at most 0.20 eV, in 9 cases.", "With three times the starts, on the same potential, 1 of 119 states and 1 of 15 tops were new or over 0.05 eV lower."], "sites": [{"site_under_the_outermost_atoms_Å": 0.0, "the_guest_lies": "in the site", "formation_energy_eV": {"rev-vdW-DF2": -1.95, "RPBE": -1.48, "BEEF-vdW": -1.87, "r²SCAN+rVV10": -1.95, "range": "0.47 eV, 26% of their mean size", "signs": "agree"}, "energy_over_that_at_6.1_Å_eV": {"rev-vdW-DF2": -2.19, "RPBE": -2.2, "BEEF-vdW": -2.26, "r²SCAN+rVV10": -2.33, "range": "0.14 eV, 6% of their mean size", "signs": "agree"}, "in_rev-vdW-DF2": {"move_off_the_site_Å": 0.58, "height_over_the_clean_face's_outermost_atoms_Å": 0.58, "nearest_neighbours_Å": {"Co": [2.53, 2.53, 2.53], "Si": [2.98, 2.98, 2.98]}, "bader_charge_e": 0.28, "largest_move_of_a_film_atom_Å": 0.05, "it_and_its_neighbours_Å": "Sb 0.00 0.00 0.58; Co 1.90 1.10 -0.67; Co 0.00 -2.20 -0.67; Co -1.90 1.10 -0.67; Si 1.88 -1.09 -1.46; Si 0.00 2.17 -1.46; Si -1.88 -1.09 -1.46"}}, {"site_under_the_outermost_atoms_Å": 1.5, "the_guest_lies": "in the site", "formation_energy_eV": {"rev-vdW-DF2": 0.21, "RPBE": 0.72, "BEEF-vdW": 0.37, "r²SCAN+rVV10": 0.39, "range": "0.51 eV, 121% of their mean size", "signs": "agree"}, "energy_over_that_at_6.1_Å_eV": {"rev-vdW-DF2": -0.03, "RPBE": 0.0, "BEEF-vdW": -0.01, "r²SCAN+rVV10": 0.01, "range": "0.04 eV, of values near zero", "signs": "too near zero to tell"}, "in_rev-vdW-DF2": {"move_off_the_site_Å": 0.06, "height_over_the_clean_face's_outermost_atoms_Å": -1.4, "nearest_neighbours_Å": {"Co": [2.41, 2.41, 2.41, 2.44], "Si": [2.75, 2.76, 2.76, 2.77, 2.77, 2.77]}, "bader_charge_e": 0.34, "largest_move_of_a_film_atom_Å": 0.2, "it_and_its_neighbours_Å": "Sb 0.00 0.00 -1.40; Co 1.95 -1.13 -0.55; Co -1.95 -1.13 -0.55; Co 0.00 2.26 -0.55; Co 0.00 0.00 -3.83; Si -1.96 -1.13 -2.98; Si 1.96 -1.13 -2.97; Si 0.00 2.26 -2.97; Si -1.97 1.14 0.18; Si 0.00 -2.27 0.18; Si 1.97 1.14 0.18"}}, {"site_under_the_outermost_atoms_Å": 4.5, "the_guest_lies": "in the site", "formation_energy_eV": {"rev-vdW-DF2": 0.25, "RPBE": 0.73, "BEEF-vdW": 0.4, "r²SCAN+rVV10": 0.39, "range": "0.48 eV, 108% of their mean size", "signs": "agree"}, "energy_over_that_at_6.1_Å_eV": {"rev-vdW-DF2": 0.01, "RPBE": 0.01, "BEEF-vdW": 0.01, "r²SCAN+rVV10": 0.02, "range": "0.01 eV, of values near zero", "signs": "too near zero to tell"}, "in_rev-vdW-DF2": {"move_off_the_site_Å": 0.05, "height_over_the_clean_face's_outermost_atoms_Å": -4.49, "nearest_neighbours_Å": {"Co": [2.42, 2.42, 2.42, 2.42], "Si": [2.76, 2.76, 2.76, 2.8, 2.8, 2.8]}, "bader_charge_e": 0.34, "largest_move_of_a_film_atom_Å": 0.2, "it_and_its_neighbours_Å": "Sb 0.00 0.00 -4.49; Co 0.00 0.00 -6.91; Co 1.97 -1.14 -3.66; Co 0.00 2.27 -3.65; Co -1.97 -1.14 -3.65; Si 1.96 -1.13 -6.08; Si -1.96 -1.13 -6.08; Si 0.00 2.26 -6.08; Si 0.00 -2.26 -2.83; Si 1.95 1.13 -2.83; Si -1.95 1.13 -2.83"}}, {"site_under_the_outermost_atoms_Å": 6.1, "the_guest_lies": "in the site", "formation_energy_eV": {"rev-vdW-DF2": 0.24, "RPBE": 0.71, "BEEF-vdW": 0.39, "r²SCAN+rVV10": 0.38, "range": "0.47 eV, 109% of their mean size", "signs": "agree"}, "in_rev-vdW-DF2": {"move_off_the_site_Å": 0.09, "height_over_the_clean_face's_outermost_atoms_Å": -6.0, "nearest_neighbours_Å": {"Co": [2.41, 2.41, 2.41, 2.43], "Si": [2.76, 2.76, 2.76, 2.81, 2.81, 2.81]}, "bader_charge_e": 0.35, "largest_move_of_a_film_atom_Å": 0.21, "it_and_its_neighbours_Å": "Sb 0.00 0.00 -6.00; Co 1.96 1.13 -6.84; Co 0.00 -2.26 -6.84; Co -1.96 1.13 -6.84; Co 0.00 0.00 -3.57; Si 1.95 1.13 -4.41; Si -1.95 1.13 -4.41; Si 0.00 -2.26 -4.41; Si 1.95 -1.13 -7.67; Si 0.00 2.25 -7.67; Si -1.95 -1.13 -7.67"}}], "doubts": ["Some of these results are doubtful; see the notes after them."], "notes_on_the_results": {"doubts": ["The state at 1.5 Å isn't the lowest that was found. A structure with the guest over 2.4 Å from the site lies 0.69 eV lower, in rev-vdW-DF2 on the structures' mesh, and such structures weren't sought for themselves."]}, "run_times": ["rev-vdW-DF2 single points on a crystal at several volumes in VASP, 2 runs (2 to 3 atoms): 390 to 395 s each on 16 vCPUs (AMD EPYC).", "RPBE single points on a crystal at several volumes in VASP, 2 runs (2 to 3 atoms): 23 to 37 s each on 16 vCPUs (AMD EPYC).", "BEEF-vdW single points on a crystal at several volumes in VASP, 2 runs (2 to 3 atoms): 395 to 445 s each on 16 vCPUs (AMD EPYC).", "r²SCAN+rVV10 single points on a crystal at several volumes in VASP, 2 runs (2 to 3 atoms): 148 to 367 s each on 16 vCPUs (AMD EPYC).", "a search with the learned potential PET-MAD, 5 runs (48 atoms): 35 to 57 s each on 16 vCPUs (AMD EPYC, Intel Xeon).", "rev-vdW-DF2 relaxation of a slab in VASP, with the learned potential PET-MAD choosing the steps, 7 runs (48 atoms): 293 to 425 s each on 16 vCPUs (AMD EPYC, Intel Xeon).", "rev-vdW-DF2 single point on a slab in VASP, with Bader's charges by critic2, 5 runs (48 atoms): 305 to 617 s each on 16 vCPUs (AMD EPYC, Intel Xeon).", "RPBE, BEEF-vdW and r²SCAN+rVV10 single points on a slab in VASP, 5 runs (48 atoms): 1,126 to 2,047 s each on 16 vCPUs (AMD EPYC, Intel Xeon).", "rev-vdW-DF2 test for spin in VASP, 5 runs (48 atoms): 529 to 847 s each on 16 vCPUs (AMD EPYC, Intel Xeon).", "rev-vdW-DF2 relaxation of a molecule, and its single points in four functionals, in VASP, 2 runs (2 to 4 atoms): 132 to 213 s each on 16 vCPUs (AMD EPYC)."]}